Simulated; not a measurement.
{"property": "binding energies and charge levels of a defect pair", "host": "wurtzite GaN", "formula": "GaN", "space_group": "P6_3mc", "defect": "As on a site of N next to O on a site of N", "symbol": "As_N–O_N", "method": "The defects' values and the gaps are calculated by DFT, and not measured. The main ones are the hybrid HSE06's, with r²SCAN's beside them where those were obtained. The program is the DFT code, a plane-wave PAW code, at 420 eV, with one mean-value k-point in each supercell. In every functional the cell is held at r²SCAN's lattice, and the host's sites and the distances between them are r²SCAN's. At each charge r²SCAN relaxed many starts in the small cell (sites, bonds made or broken, spins and random moves), and the best of those in the main cell. HSE06 then relaxed the best few at the charges that might be stable, with further starts where a carrier might settle on one atom. Charged cells have Kumagai and Oba's correction (Phys. Rev. B 89, 195205), by our own code, with the static permittivity. Band edges are the perfect crystal's in the same functional, a hybrid's from a coarse mesh plus r²SCAN's change to a fine one, and they aren't shifted to the measured gap. As a check of the size, r²SCAN's lowest structures were relaxed again in the large cell. There is no spin–orbit coupling, dispersion term or vibrational energy. Each run's spin is collinear and fixed. Open shells with no net spin were tried only on dangling bonds in a covalent crystal, or where some moments had turned over by themselves. Holes on separate anions were mostly tried only with parallel spins, so their net spin is undecided.", "known_error": "Against 60 measured levels of pairs, most of them in Si and none a deep one in an oxide, this method's HSE06 missed by 0.09 eV on average and by at most 0.42, so close levels or spins may be in the wrong order, and 14 of the 60 came out metastable or at or beyond a band's edge. Against 18 measured binding energies HSE06 missed by 0.21 eV on average and by at most 0.74, nearly always binding too strongly. Other functionals' values weren't checked against measurements. Levels in wide-gap oxides and nitrides are probably less sure, since they move with the share of exact exchange. The large cell moved about 95% of r²SCAN's levels and bindings by 0.09 eV or less, though it tends to move a layered host's further. Searching 61 defects again, with three times the random moves, found a lower state in HSE06 for 5 of them, by 0.2 to 0.5 eV, and at 7 of 183 stable charges.", "definitions": "The two parts are nearest neighbours of their kinds of site, and an interstitial lies beside its partner or on an atom beside it. A binding energy is the separate parts' energy less the pair's, so it's positive where they attract. At a fixed charge the parts share it in the cheapest way that their counted states allow, which may leave a hole (h⁺) or an electron (e⁻) to the crystal. At a given Fermi level each has its own stable charge, and electrons come and go at that level. A neutral defect is the lowest of its neutral state and its charged ones with their carriers given to the crystal, at the band's edge or self-trapped. Each charge has the lowest sites, shape and spin that were found for it, so a level may join states on unlike sites. Levels are thermodynamic. Stable charges, structures and unlabelled values are HSE06's. A level at or just beyond an edge is of a localised state, and may lie inside the real gap, above all where HSE06's is too narrow. Another functional's values are for the same charges, from its own valence band, and may lie outside its own gap. They're left out where no such state was obtained in it, or its lowest isn't counted. A state isn't counted if a carrier has over 30% of its weight spread on the far half of the atoms, so shallow, hydrogen-like levels are missing, and such a donor or acceptor shows as charged across the gap. Nor is one in which the host breaks down at an extreme charge, by joining its anions with more holes than the parts bring or by further atoms leaving their sites, though most that have a milder charge's shape do count, as do most pairs with v_O at +2. Such states weren't searched in full. A state's energy is its cell's less the perfect cell's, with its electrons exchanged at the valence band's top and no reservoir for its atoms. Its nearest atoms are in Å from its middle. An atom's moment is the spin in its share of the cell, which can be a neighbour's dangling bond's. A small v is a vacancy.", "notes_with_values_in_HSE06_unless_they_name_another_method": [], "band_gap_eV": {"HSE06": 3.2, "r2SCAN": 2.35}, "binding_energies": {"at_fixed_charge": [{"reaction": "As_N(+1) + O_N(+1) → As_N–O_N(+2)", "binding_eV": {"HSE06": -0.26, "r2SCAN": -0.25, "r2SCAN_in_the_large_cell": -0.21}}, {"reaction": "As_N(0) + O_N(+1) → As_N–O_N(+1)", "binding_eV": {"HSE06": 0.08, "r2SCAN": 0.08, "r2SCAN_in_the_large_cell": 0.08}}], "by_fermi_level_in_HSE06": [{"fermi_level": "the valence band's top", "reaction": "As_N(+1) + O_N(+1) → As_N–O_N(+2)", "binding_eV": {"HSE06": -0.26}}, {"fermi_level": "mid-gap", "reaction": "As_N(0) + O_N(+1) → As_N–O_N(+1)", "binding_eV": {"HSE06": 0.08}}, {"fermi_level": "the conduction band's bottom", "reaction": "As_N(0) + O_N(+1) → As_N–O_N(+1)", "binding_eV": {"HSE06": 0.08}}], "between_neutral_defects_in_HSE06": {"binding_eV": {"HSE06": 0.08}, "with_their_carriers_in_the_crystal": ["As_N–O_N(+1)", "O_N(+1)"]}, "further_apart_in_r2SCAN": {"charge": 1, "about": "Some pairings beyond nearest neighbours, on the nearest pair's kinds of site, each relaxed once at its spin, with no search. A negative energy means that it's bound more strongly.", "pairings": [{"sites_apart_Å": 4.5, "energy_above_the_nearest_pair_eV": {"r2SCAN": 0.09}}, {"sites_apart_Å": 4.5, "energy_above_the_nearest_pair_eV": {"r2SCAN": 0.1}}]}}, "stable_charges_in_HSE06": [2, 1], "charge_transition_levels": [{"transition": "(+2/+1)", "above_valence_band_eV": {"HSE06": 0.07, "r2SCAN": -0.27, "r2SCAN_in_the_large_cell": -0.23}, "below_conduction_band_in_HSE06_eV": 3.13}], "parts_alone": {"As_N": {"stable_charges_in_HSE06": [1, 0], "charge_transition_levels": [{"transition": "(+1/0)", "above_valence_band_eV": {"HSE06": 0.4, "r2SCAN": 0.06, "r2SCAN_in_the_large_cell": 0.05}, "below_conduction_band_in_HSE06_eV": 2.79}]}, "O_N": {"stable_charges_in_HSE06": [1], "charge_transition_levels": []}}, "states": [{"method": "HSE06", "charge": 4, "stable_for_fermi_levels_eV": null, "net_spin_μB": 1, "structure": "One As lies 0.56 Å from a 4-fold site of N, with 1 N at 1.97 Å and 4 Ga at 2.28 to 2.59 Å. One O lies on a 4-fold site of N, with 4 Ga at 1.97 to 2.03 Å. Those two atoms are 3.04 Å apart. Of the host's other atoms, these have drawn together: N–Ga from 3.23 to 2.16 Å, Ga–Ga from 3.18 to 2.65 Å and Ga–Ga from 3.18 to 2.65 Å. Of the host's other atoms, these have drawn apart: Ga–N from 1.95 to 3.07 Å. Its largest moments, in μB, are 0.49 on As.", "energy_eV": {"HSE06": -4654.173}, "of_which_Kumagai_Oba_correction_eV": 2.878}, {"method": "HSE06", "charge": 3, "stable_for_fermi_levels_eV": null, "net_spin_μB": 2, "structure": "One As lies on a 4-fold site of N, with 4 Ga at 2.30 to 2.42 Å. One O lies on a 4-fold site of N, with 4 Ga at 1.96 to 2.06 Å. Those two atoms are 3.25 Å apart. Its largest moments, in μB, are 0.80 on As.", "energy_eV": {"HSE06": -4654.734}, "of_which_Kumagai_Oba_correction_eV": 1.715}, {"method": "HSE06", "charge": 2, "stable_for_fermi_levels_eV": [0.0, 0.07], "net_spin_μB": 1, "structure": "One As lies on a 4-fold site of N, with 4 Ga at 2.28 to 2.36 Å. One O lies on a 4-fold site of N, with 4 Ga at 2.00 to 2.04 Å. Those two atoms are 3.21 Å apart. Its largest moments, in μB, are 0.40 on As.", "energy_eV": {"HSE06": -4655.197}, "of_which_Kumagai_Oba_correction_eV": 0.851, "nearest_atoms": ["As 0.00 -0.92 1.31", "O 0.00 0.92 -1.31", "Ga 0.00 -1.04 -0.96", "Ga 0.00 0.90 -3.32", "Ga 1.65 1.83 -0.54", "Ga -1.66 1.84 -0.54", "Ga -0.01 1.19 2.17", "Ga 1.84 -2.10 2.17", "Ga -1.86 -2.09 2.17"], "next_state_found": {"method": "HSE06", "higher_by_eV": {"HSE06": 0.06}, "net_spin_μB": 1, "structure": "One O lies on a 4-fold site of N, with 4 Ga at 1.98 to 2.07 Å. One As lies on a 4-fold site of N, with 4 Ga at 2.27 to 2.36 Å. Those two atoms are 3.25 Å apart. Its largest moments, in μB, are 0.40 on As."}}, {"method": "HSE06", "charge": 1, "stable_for_fermi_levels_eV": [0.07, 3.2], "net_spin_μB": 0, "structure": "One As lies on a 4-fold site of N, with 4 Ga at 2.25 to 2.27 Å. One O lies on a 4-fold site of N, with 4 Ga at 2.00 to 2.04 Å. Those two atoms are 3.24 Å apart.", "energy_eV": {"HSE06": -4655.131}, "of_which_Kumagai_Oba_correction_eV": 0.271, "nearest_atoms": ["As -0.81 -0.47 1.33", "O 0.81 0.47 -1.33", "Ga 0.78 0.45 -3.32", "Ga -0.91 -0.52 -0.93", "Ga 0.77 2.34 -0.55", "Ga 2.42 -0.51 -0.55", "Ga 1.02 0.58 2.13", "Ga -2.67 0.57 2.10", "Ga -0.84 -2.60 2.11"], "next_state_found": {"method": "HSE06", "higher_by_eV": {"HSE06": 0.03}, "net_spin_μB": 0, "structure": "One As lies on a 4-fold site of N, with 4 Ga at 2.24 to 2.28 Å. One O lies on a 4-fold site of N, with 4 Ga at 1.98 to 2.06 Å. Those two atoms are 3.26 Å apart."}}, {"method": "HSE06", "charge": 0, "stable_for_fermi_levels_eV": null, "net_spin_μB": 1, "structure": "One As lies on a 4-fold site of N, with 4 Ga at 2.27 to 2.30 Å. One O lies 0.37 Å from a 4-fold site of N, with 4 Ga at 1.92 to 2.26 Å. Those two atoms are 3.26 Å apart. Its largest moments, in μB, are 0.31 on Ga, 0.13 on O and 0.10 on Ga.", "energy_eV": {"HSE06": -4651.496}, "of_which_Kumagai_Oba_correction_eV": 0}, {"method": "HSE06", "charge": -1, "stable_for_fermi_levels_eV": null, "net_spin_μB": 0, "structure": "One As lies on a 4-fold site of N, with 4 Ga at 2.27 to 2.34 Å. One O lies 0.76 Å from a 4-fold site of N, with 3 Ga at 1.84 to 2.03 Å. Those two atoms are 3.44 Å apart. Of the host's other atoms, these have drawn together: Ga–Ga from 3.18 to 2.48 Å.", "energy_eV": {"HSE06": -4648.226}, "of_which_Kumagai_Oba_correction_eV": 0.044}], "search": {"charges_tried": [-1, 0, 1, 2, 3, 4, 5], "r2SCAN_relaxations_in_the_small_cell": 369, "r2SCAN_relaxations_in_the_main_cell": 47, "HSE06_relaxations": 17}, "host_crystal": {"lattice": "relaxed in r²SCAN", "primitive_cell_Å": ["3.1830 0.0000 0.0000", "-1.5915 2.7566 0.0000", "0.0000 0.0000 5.1833"], "atoms_Å": ["Ga 0.0000 1.8377 0.0001", "Ga 1.5915 0.9189 2.5917", "N 0.0000 1.8377 1.9530", "N 1.5915 0.9189 4.5447"], "static_permittivity_in_r2SCAN_xx_yy_zz": [9.6, 9.6, 10.6], "supercells": {"small": {"atoms": 72, "nearest_image_Å": 9.9}, "main": {"atoms": 156, "nearest_image_Å": 12.6, "matrix": [[3, -1, 1], [-2, -3, 2], [1, -2, -2]], "k_point": [0.23, 0.27, 0.25]}, "large": {"atoms": 312, "nearest_image_Å": 16.4}}}, "run_times": ["search of many r²SCAN relaxations, four at a time, in the small cell, 10 runs (72 atoms): 403 to 1,351 s each on 16 vCPUs (AMD EPYC, Intel Xeon).", "r²SCAN relaxation, in the main cell, 52 runs: 49 to 419 s each on 8 vCPUs (AMD EPYC, Intel Xeon).", "HSE06 band edges, in the primitive cell (4 atoms): 11 s on 32 vCPUs (AMD EPYC).", "r²SCAN band edges, in the primitive cell, 2 runs (4 atoms): 6 to 9 s each on 32 vCPUs (AMD EPYC).", "HSE06 relaxation, in the main cell, 18 runs: 6 to 24 s each on one H100.", "r²SCAN relaxation, in the large cell: 58 s on 32 vCPUs (AMD EPYC).", "r²SCAN relaxation, in the large cell, 2 runs: 6 to 10 s each on one H100."]}